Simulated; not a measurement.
{"formula": "C15H14BrNO4", "space_group": "P1", "property": "orbital make-up of the electronic states", "method": {"name": "r²SCAN+rVV10, with Löwdin's projections of the states", "program": "our DFT code", "known_error": "In our tests on 61 crystals, our DFT code and VASP agreed within 0.05 eV on a centre and 1 point on a share nine times in ten, but another choice of orbitals often changes a share by 10 to 60% of itself, and typically moves a centre by 0.1 eV, or by 0.3 for an early metal's d and 0.7 for a metal's p."}, "notes": ["Our DFT code projects the states on free atoms' orbitals, made orthogonal by Löwdin's method, and our own script averages over energy, so counts and shares are approximate.", "A shell's centre is the mean energy of the middle 80% of its filled states, over all its element's atoms, and its marks are the means around their 10% and 90% points. Its count includes its share of the bonds, so a formally empty shell has one too.", "Energies are from the valence-band top, and states are counted down to −12 eV. A shell may have gaps between its marks, so its centre is a mean and needn't be a level. Weight in a distant band can pull a mark far out, and the centre too.", "The shares of the highest filled and the lowest empty state are means over any states that are degenerate with them. Those within 0.3 eV can differ, since a flatter band nearby can outweigh that state.", "The rest of the states lies in shells that aren't named, such as most elements' outer s, or in no orbital, as between the atoms.", "These states are calculated without spin–orbit coupling, which would split Br 4p.", "The remaining notes are on the crystal's structure and ground state.", "In a crystal of molecules, the gap in r²SCAN+rVV10 was typically 35 to 45% narrower than by G₀W₀ in our tests."], "caution": "Some of these results are doubtful; see the notes after them.", "values": {"filled_shells": {"C 2p": {"electrons_per_atom": 2.7, "centre_eV": -4.82, "lower_mark_eV": -9.1, "upper_mark_eV": -1.2}, "H 1s": {"electrons_per_atom": 0.7, "centre_eV": -5.25, "lower_mark_eV": -9.5, "upper_mark_eV": -2.3}, "O 2p": {"electrons_per_atom": 4.5, "centre_eV": -3.83, "lower_mark_eV": -8.1, "upper_mark_eV": -0.9}, "N 2p": {"electrons_per_atom": 3.3, "centre_eV": -4.62, "lower_mark_eV": -10.1, "upper_mark_eV": -0.1}, "Br 4p": {"electrons_per_atom": 5.1, "centre_eV": -1.65, "lower_mark_eV": -4.8, "upper_mark_eV": -0.7}}, "shares_within_0.3_eV_of_the_valence_band_top_percent": {"C 2p": 48, "O 2p": 20, "N 2p": 20, "Br 4p": 6, "H 1s": 4, "the rest": 2}, "shares_within_0.3_eV_of_the_conduction_band_bottom_percent": {"C 2p": 74, "O 2p": 10, "Br 4p": 4, "H 1s": 3, "the rest": 10}, "shares_of_the_highest_filled_state_percent": {"N 2p": 37, "O 2p": 27, "C 2p": 24, "H 1s": 8, "Br 4p": 2, "the rest": 2}, "shares_of_the_lowest_empty_state_percent": {"C 2p": 73, "O 2p": 13, "H 1s": 4, "the rest": 10}}, "structure": {"cell": {"a": 6.172, "b": 7.47, "c": 8.001, "alpha": 93.6, "beta": 107.5, "gamma": 108.41}, "sites": [["C", "1a", 0, 0, 0], ["C", "1a", 0.0008, 0.1768, 0.9111], ["C", "1a", 0.1517, 0.1911, 0.3044], ["C", "1a", 0.179, 0.358, 0.0458], ["C", "1a", 0.2537, 0.0032, 0.0079], ["C", "1a", 0.2595, 0.0571, 0.8303], ["C", "1a", 0.3211, 0.3024, 0.2128], ["C", "1a", 0.445, 0.1706, 0.1574], ["C", "1a", 0.4919, 0.6335, 0.6378], ["C", "1a", 0.5608, 0.7748, 0.5392], ["C", "1a", 0.6091, 0.5017, 0.6713], ["C", "1a", 0.7494, 0.7825, 0.4772], ["C", "1a", 0.7999, 0.5128, 0.6089], ["C", "1a", 0.8125, 0.8805, 0.2168], ["C", "1a", 0.8722, 0.6545, 0.5122], ["H", "1a", 0.059, 0.2775, 0.3486], ["H", "1a", 0.2527, 0.1466, 0.4215], ["H", "1a", 0.2839, 0.8682, 0.0216], ["H", "1a", 0.3015, 0.4482, 0.9864], ["H", "1a", 0.3485, 0.6293, 0.691], ["H", "1a", 0.456, 0.4303, 0.3034], ["H", "1a", 0.4729, 0.8797, 0.5142], ["H", "1a", 0.5244, 0.1134, 0.2734], ["H", "1a", 0.5531, 0.3912, 0.7466], ["H", "1a", 0.5933, 0.2511, 0.1137], ["H", "1a", 0.8213, 0.1818, 0.8455], ["H", "1a", 0.8931, 0.4108, 0.6348], ["H", "1a", 0.8553, 0.871, 0.9172], ["H", "1a", 1.0203, 0.6657, 0.4626], ["O", "1a", 0.1044, 0.1528, 0.774], ["O", "1a", 0.3822, 0.0315, 0.7458], ["O", "1a", 0.6697, 0.7305, 0.1211], ["O", "1a", 0.8286, 0.9309, 0.389], ["N", "1a", 0.9734, 0.0224, 0.1731], ["Br", "1a", 0.0057, 0.5208, 0.102]], "relaxed_in": "r²SCAN+rVV10", "starting_structure": "a measured one from the Crystallography Open Database"}, "ground_state": {"method": "r²SCAN+rVV10", "program": "our DFT code", "energy_above_hull_meV_per_atom": 239, "magnetic_order": "none"}, "notes_on_the_results": {"notes": ["What a shell has below the lowest energy that is counted, as in the 2s bands of N, O and F, is left out, so its count can be short. That limit may run through a band here, so the marks and centres of N 2p may depend on it."]}, "run_times": {"this_property": ["Our DFT code, r²SCAN+rVV10 single point with density of states (35 atoms, 80 k-points, 640-point k-mesh for the density of states): 3.5 min on 16 vCPUs (Intel Xeon)."]}}